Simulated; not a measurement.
{"formula": "MgZrIrAl", "space_group": "F-43m", "property": "second-order optical susceptibility", "method": {"name": "r²SCAN perturbation theory to third order, for the electrons at low frequency with the ions held", "program": "The DFT code, with our own scripts for the figures over directions", "known_error": "In our tests on CdTe, ZnGeP₂, GaAs and ZnO, whose gaps in r²SCAN are under 1.5 eV, the largest entries were 1.2, 1.2, 1.35 and 3.2 times those measured with infrared light (ZnO's by Zu et al., arXiv:2304.14532), and a smaller entry was far rougher."}, "notes": ["The response has local fields but no excitons, and keeps r²SCAN's own gap, which is about 1.4 eV on its k-mesh, though a mesh can miss the band edges.", "d is half of χ⁽²⁾, in Voigt's notation with x, y and z along a, b and c. Symmetry, and Kleinman's at low frequency, gives the entries that aren't listed, and all change sign in the inverted crystal.", "A powder's d is Kurtz and Perry's root mean square over orientations, which ignores phase matching. The largest d is a size, without its sign.", "A direction in square brackets is a lattice vector's.", "The values leave out spin–orbit coupling.", "The remaining notes are on the crystal's structure and ground state.", "In an intermetallic compound, boride, carbide or silicide of a transition metal, the gap in r²SCAN can be too wide as well as too narrow."], "values": {"powder_d_pm_per_V": 11.3, "largest_d_with_pump_and_harmonic_polarised_alike_pm_per_V": 15.4, "light_polarised_for_that_d": "along [111]", "d_pm_per_V": {"d14": -13.4}, "refractive_index": 4.179, "miller_ratio_pm_per_V": 0.003}, "structure": {"cell": {"a": 6.422}, "sites": [["Mg", "4a", 0, 0, 0], ["Zr", "4c", 0.25, 0.25, 0.25], ["Ir", "4b", 0.5, 0.5, 0.5], ["Al", "4d", 0.75, 0.75, 0.75]], "relaxed_in": "r²SCAN", "starting_structure": "a calculated one from the Open Quantum Materials Database"}, "ground_state": {"method": "r²SCAN", "program": "dft", "energy_above_hull_meV_per_atom": 53, "magnetic_order": "none"}, "notes_on_the_results": {"notes": ["Miller's ratio is the powder's d over the cube of the mean linear susceptibility. The run bounds its own numerical error at 0.02 pm/V in an entry of d."]}, "run_times": {"this_property": ["r²SCAN DFPT Raman tensors and χ⁽²⁾ with their ground state (4 atoms, 5×5×5 k-mesh, 6×6×6 k-mesh for the density and further k-points of its own for the field's response): 23 s on 16 vCPUs (AMD EPYC)."]}}